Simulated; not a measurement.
{"material": "amorphous Ir₃₉Ti₃₃Zr₂₈", "nominal_atomic_percent": {"Ir": 39.0, "Ti": 33.0, "Zr": 28.0}, "how_its_cells_were_made": "The learned potential PET-MAD-S 1.6 cooled 6 melts of about 100 atoms (starting temperature 2300 to 2700 K) at 18 to 21 K/ps, with its pressure corrected to DFT's, to 45% of their starting temperature, and then to 300 K in a few ps. VASP, in r²SCAN at one k-point, without spin, then relaxed each glass's atoms and volume at 0 K. So fast a quench leaves more disorder than a real glass has, and the composition may really crystallise or unmix.", "cell": "Number 1 of 6. One cell's values scatter about the glass's.", "atoms_in_the_cell": {"Ir": 38, "Ti": 32, "Zr": 27}, "structure": {"method": "A learned potential's quench, relaxed in r²SCAN by VASP.", "cubic_cell_side_angstrom": 11.993, "positions_angstrom": {"Ir": [[2.73, 7.79, 5.61], [5.91, 7.17, 10.15], [7.62, 3.27, 7.5], [10.96, 4.7, 10.46], [5.0, 4.34, 7.14], [6.11, 3.76, 4.22], [11.54, 2.78, 0.68], [10.12, 3.06, 5.99], [9.57, 9.92, 8.58], [6.96, 0.21, 0.73], [3.58, 10.78, 11.74], [1.6, 4.74, 9.29], [3.32, 2.83, 10.44], [11.61, 8.67, 1.75], [7.26, 7.2, 0.86], [10.93, 0.33, 11.53], [4.24, 9.5, 2.29], [3.61, 2.61, 1.28], [2.02, 6.32, 1.32], [4.97, 10.56, 7.67], [7.99, 9.29, 4.09], [11.49, 10.32, 6.65], [2.37, 5.27, 4.23], [7.48, 0.36, 8.36], [1.19, 0.63, 3.17], [5.47, 0.94, 4.41], [7.28, 2.97, 11.97], [0.52, 7.2, 3.74], [0.89, 0.96, 7.7], [9.98, 6.84, 0.24], [8.28, 8.77, 10.85], [8.99, 4.19, 3.29], [9.36, 11.75, 3.45], [6.83, 7.55, 5.7], [11.72, 6.16, 8.02], [1.59, 9.69, 10.3], [1.07, 2.89, 5.38], [2.24, 7.43, 8.54]], "Ti": [[6.01, 2.23, 2.21], [11.93, 11.4, 9.34], [9.51, 4.19, 0.84], [7.09, 9.09, 8.65], [9.09, 1.19, 1.39], [9.29, 6.76, 2.81], [3.3, 7.53, 3.24], [4.09, 5.43, 9.27], [4.09, 4.78, 2.5], [9.74, 7.13, 9.6], [4.77, 0.97, 11.72], [7.0, 5.97, 8.07], [6.81, 11.29, 3.06], [10.81, 2.54, 3.15], [5.08, 4.13, 11.89], [3.73, 3.2, 5.0], [5.0, 5.89, 5.07], [3.94, 8.87, 9.8], [1.95, 9.13, 0.93], [5.76, 11.32, 9.8], [2.93, 2.91, 7.89], [0.49, 2.32, 9.99], [0.38, 7.81, 6.14], [2.35, 5.4, 6.77], [11.79, 8.67, 8.62], [11.44, 11.31, 1.94], [11.67, 5.58, 1.71], [0.05, 3.46, 7.58], [1.8, 4.23, 11.86], [6.87, 5.06, 2.11], [6.24, 7.95, 2.99], [9.59, 4.75, 8.11]], "Zr": [[1.61, 0.73, 0.21], [11.38, 5.19, 4.99], [9.4, 2.51, 10.38], [4.74, 7.74, 7.32], [4.52, 7.01, 0.51], [3.0, 0.24, 9.24], [9.95, 1.07, 7.8], [1.48, 3.28, 2.65], [3.74, 0.09, 2.54], [5.42, 1.37, 6.9], [8.01, 5.18, 5.5], [10.63, 9.35, 4.23], [8.57, 11.44, 10.68], [6.01, 9.68, 0.28], [7.87, 5.42, 10.83], [2.65, 0.53, 5.64], [8.12, 10.81, 6.21], [8.11, 1.79, 4.86], [8.94, 9.5, 1.52], [1.62, 10.01, 4.02], [0.76, 6.91, 10.91], [6.1, 2.52, 9.56], [9.38, 7.81, 6.75], [11.04, 9.48, 11.3], [2.28, 9.98, 7.28], [4.8, 10.01, 5.0], [11.33, 0.49, 5.15]]}}, "density": {"method": "The volume that VASP's r²SCAN gave after the learned potential's quench.", "known_error": "Against 31 measured amorphous metals it was 3% high on average, and its root-mean-square error in a change was 9%.", "g_per_cm3": 10.9}, "resistivity": {"method": "Calculated by the Kubo–Greenwood formula, in r²SCAN without spin, by our plane-wave PAW DFT code, at 500 eV on a shifted 3×3×3 mesh. The formula's delta function is broadened to a half-width of 0.1 eV at 1/e of its height. The conductivity is averaged over the axes. The structure is VASP's relaxed one, with no thermal motion, so the temperature enters only by the Fermi function. Spin–orbit coupling, localisation beyond the cell, and a real sample's impurities, voids and surfaces are left out.", "known_error": "It narrowly missed our bar on 93 measured amorphous metals with under 40% of Mn, Fe and Co. It was about 10% low on average, and the root-mean-square error of the logarithm was 26% (32% among films), against 53% for one constant. By a split made afterwards, the 71 that are based on transition metals give 21% against 28%, with 83% of clearly different pairs in the right order, where our bar is 85%. All ten that measure over 300 µΩ cm came out at 0.4 to 0.7 of that. Only one of the 93 held nitrogen, and none was a boride or phosphide of an early transition metal.", "at_300_k_microohm_cm": 189.0, "at_other_broadenings_microohm_cm": {"0.05 eV": 184.0, "0.2 eV": 182.0, "0.4 eV": 176.0}, "notes_on_the_results": {"cautions": ["Among the checked alloys that were calculated at 100 to 200 µΩ cm, one constant did as well as this method (22%), so a small difference from another such alloy may not be real."]}}, "density_of_states": {"method": "Our sums over the same levels, in r²SCAN without spin, by our plane-wave PAW DFT code, each broadened by exp(−x²/s²) with s = 0.15 eV, and counting both spins.", "known_error": "It wasn't checked against measurements. A measured Sommerfeld coefficient is larger than the bare one, by the electrons' coupling to vibrations and spins.", "at_the_fermi_level_per_ev_and_atom": 0.83}, "run_times": ["r²SCAN ground state and Kubo–Greenwood sums in our DFT code (97 atoms): 389 s on 16 vCPUs (AMD EPYC)."]}